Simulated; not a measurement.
{"material": "amorphous Nb₀.₈Hf₀.₂O₂.₄ on GaN", "family": "amorphous insulators on GaN and silicon carbide", "design": {"channel": "GaN", "host": "Nb", "guest": "Hf", "share": 0.2, "nitrogen": 0}, "what": "one cell of amorphous Nb₀.₈Hf₀.₂O₂.₄", "formula": "Hf6Nb24O72", "method": "Quenched from the melt with the learned potential PET-MAD, which also gave the vibrations, and relaxed with its cell in r²SCAN (our DFT code). The gap with vibrations is from one snapshot, so its difference from the gap at rest is noisy. A gap is at Γ. It passes over one filled level for every 20 anions, and up to as many empty ones that are spread over fewer than ten atoms. Our DFT code is version 0.2.0, and VASP is version 6.6.1, in our patched build r10. PET-MAD gives forces in two ways, as the gradient of its energy and by a quicker direct prediction, which needn't agree with it. This cell was quenched with the gradient, and the glasses in the method's own check against measurements with the direct forces. The optical permittivity is from r²SCAN in VASP.", "check_against_measurements": {"summary": "Barriers for holes were compared with 18 photoemission values from three groups, mostly of simple oxides on GaN. A change of insulator within one group's values was 0.63 eV off, against 1.03 eV for predicting no change, but among the metal oxides alone it was hardly better than predicting no change. Barriers for electrons failed the same check (1.6 eV off, no better than no change), and oxynitrides, the interface's own dipole and the other properties are unchecked.", "properties": {"barrier for holes": {"bar": "missed, with an error in a change of 0.63 eV, where 0.5 was allowed and predicting no change gives 1.03", "least_change_taken_as_resolved": "0.65 eV"}}, "failed": {"barrier for electrons": "an error in a change of 1.63 eV, against a bar of 0.50 and 1.60 for predicting no change"}}, "known_limit": "Against 12 measured cases on GaN and SiC, ten of this method's conduction edges were within about 0.8 eV, as often high as low. MgO's was about 3 eV too low, and that of an oxide of Al and Ti 1.5 eV too high. So a change in the barrier for electrons between insulators was no better than predicting none.", "caveats": ["By our own rule, a cell is partly crystallised if its cations' strongest Bragg peak is over half a perfect crystal's. Glassy ones have 0.15 to 0.4 of it, and some lie between.", "The hybrid's gaps of these glasses can miss those of real films by about 2 eV either way. Silica's is 9.9 eV against a measured 8.9 (Afanas'ev and Stesmans, 2000), and MgO's barriers on GaN are 2.3 eV for holes and 0.1 for electrons, against a measured 1.2 and 2.8 (Supardan and colleagues, 2019)."], "quench_ps": 13.8, "partly_crystallised": false, "density_g_cm3": 4.685, "optical_permittivity_zz": 4.186, "gap_ev": {"r2scan": 3.508, "hse06": 4.564, "dielectric_dependent_pbe0": 5.227, "dielectric_dependent_pbe0_with_vibrations": 4.91}, "cations": {"Hf": {"anions_around": 6.5, "median_bond_angstrom": 2.102}, "Nb": {"anions_around": 5.375, "median_bond_angstrom": 1.951}}, "largest_force_left_ev_angstrom": 0.043, "structure_from_learned_potential": {"lattice_angstrom": [[11.693, 0.0, 0.0], [0.0, 11.693, 0.0], [0.0, 0.0, 11.693]], "sites_fractional": [["O", 0.0049, 0.3269, 0.0887], ["Nb", 0.6098, 0.4721, 0.8897], ["Nb", 0.6525, 0.3522, 0.5932], ["Nb", 0.8842, 0.4298, 0.362], ["O", 0.5804, 0.7779, 0.9342], ["O", 0.804, 0.0584, 0.4924], ["O", 0.9432, 0.999, 0.9931], ["Nb", 0.7329, 0.7115, 0.9703], ["Hf", 0.5347, 0.1524, 0.2033], ["O", 0.8357, 0.9464, 0.2745], ["O", 0.5415, 0.2948, 0.5017], ["O", 0.6705, 0.1278, 0.3112], ["Nb", 0.7544, 0.054, 0.6701], ["Nb", 0.3353, 0.365, 0.0988], ["O", 0.3996, 0.1992, 0.0938], ["O", 0.9157, 0.4469, 0.7181], ["O", 0.9216, 0.6939, 0.655], ["O", 0.1612, 0.8663, 0.0487], ["Nb", 0.4157, 0.7101, 0.9102], ["O", 0.8502, 0.1185, 0.1548], ["Nb", 0.3903, 0.9543, 0.3483], ["Hf", 0.2622, 0.7429, 0.1396], ["O", 0.988, 0.8752, 0.4743], ["O", 0.8556, 0.7462, 0.8785], ["O", 0.482, 0.5667, 0.8645], ["O", 0.3028, 0.2459, 0.5199], ["O", 0.1287, 0.0711, 0.5956], ["O", 0.278, 0.6964, 0.45], ["O", 0.1054, 0.9259, 0.8163], ["Nb", 0.8623, 0.2796, 0.1125], ["O", 0.8148, 0.216, 0.9671], ["O", 0.7885, 0.7258, 0.342], ["Nb", 0.783, 0.0583, 0.9915], ["O", 0.4654, 0.9923, 0.1906], ["O", 0.6387, 0.579, 0.0459], ["O", 0.637, 0.9553, 0.6385], ["O", 0.3191, 0.7834, 0.802], ["Nb", 0.8247, 0.1018, 0.3285], ["O", 0.746, 0.5694, 0.8614], ["O", 0.8954, 0.9683, 0.6651], ["O", 0.1116, 0.6455, 0.1133], ["O", 0.3079, 0.1484, 0.7679], ["Nb", 0.2198, 0.1943, 0.641], ["O", 0.615, 0.3895, 0.7529], ["O", 0.4014, 0.8173, 0.0432], ["O", 0.5923, 0.3665, 0.0008], ["Hf", 0.4043, 0.3031, 0.3905], ["O", 0.6951, 0.1995, 0.6631], ["O", 0.2438, 0.9476, 0.4099], ["Hf", 0.9222, 0.598, 0.808], ["O", 0.7326, 0.8917, 0.0341], ["O", 0.9666, 0.492, 0.2428], ["Nb", 0.0965, 0.977, 0.9669], ["O", 0.5535, 0.5789, 0.278], ["O", 0.0084, 0.3888, 0.4667], ["O", 0.8613, 0.2776, 0.2959], ["O", 0.1172, 0.3094, 0.6717], ["O", 0.514, 0.754, 0.6939], ["O", 0.3105, 0.6041, 0.2314], ["Nb", 0.0523, 0.5062, 0.092], ["O", 0.0415, 0.6714, 0.444], ["O", 0.9686, 0.527, 0.9597], ["O", 0.3917, 0.4763, 0.423], ["O", 0.7219, 0.7445, 0.5418], ["O", 0.7493, 0.037, 0.8383], ["Nb", 0.9558, 0.3367, 0.6108], ["Nb", 0.7641, 0.8164, 0.2136], ["Nb", 0.9006, 0.7171, 0.5056], ["O", 0.5419, 0.325, 0.2484], ["O", 0.089, 0.6585, 0.7995], ["O", 0.4514, 0.0319, 0.9421], ["Hf", 0.5453, 0.9196, 0.053], ["O", 0.3035, 0.6433, 0.9911], ["O", 0.1945, 0.4351, 0.0639], ["Nb", 0.1659, 0.7871, 0.7551], ["O", 0.3727, 0.812, 0.2737], ["Nb", 0.6096, 0.462, 0.1684], ["O", 0.8196, 0.7042, 0.1075], ["O", 0.929, 0.1823, 0.6324], ["Nb", 0.5746, 0.8132, 0.5726], ["O", 0.9847, 0.106, 0.3938], ["O", 0.6352, 0.0822, 0.0702], ["Nb", 0.3948, 0.6199, 0.3621], ["O", 0.7613, 0.4007, 0.1217], ["O", 0.8481, 0.5641, 0.4673], ["O", 0.3439, 0.3113, 0.9314], ["O", 0.4235, 0.1317, 0.3422], ["O", 0.5226, 0.6992, 0.4524], ["O", 0.8039, 0.3461, 0.5232], ["Nb", 0.978, 0.031, 0.5355], ["O", 0.481, 0.9184, 0.471], ["O", 0.4455, 0.4731, 0.1103], ["O", 0.611, 0.8255, 0.201], ["Nb", 0.3456, 0.1508, 0.9352], ["Nb", 0.1526, 0.7943, 0.4219], ["Hf", 0.6705, 0.6056, 0.4181], ["O", 0.1945, 0.1048, 0.9805], ["O", 0.726, 0.4714, 0.3158], ["O", 0.6363, 0.506, 0.5502], ["O", 0.1466, 0.7948, 0.2694], ["O", 0.3039, 0.3297, 0.2519], ["O", 0.1657, 0.8113, 0.606]]}, "structure_after_r2scan": {"lattice_angstrom": [[11.709, -0.121, 0.031], [-0.121, 11.718, 0.144], [0.031, 0.144, 11.504]], "sites_fractional": [["O", 0.0145, 0.3293, 0.0985], ["Nb", 0.6085, 0.4706, 0.8897], ["Nb", 0.6417, 0.3437, 0.596], ["Nb", 0.8837, 0.4333, 0.3648], ["O", 0.5906, 0.7834, 0.9299], ["O", 0.7971, 0.0486, 0.4939], ["O", 0.9522, 0.0075, 0.0028], ["Nb", 0.7365, 0.712, 0.9731], ["Hf", 0.5363, 0.1548, 0.1984], ["O", 0.8344, 0.9544, 0.2741], ["O", 0.5288, 0.2901, 0.5047], ["O", 0.669, 0.1328, 0.3118], ["Nb", 0.7492, 0.0491, 0.6693], ["Nb", 0.3386, 0.3707, 0.0878], ["O", 0.4031, 0.2024, 0.0875], ["O", 0.9097, 0.438, 0.7252], ["O", 0.9167, 0.6899, 0.6547], ["O", 0.1722, 0.8762, 0.0527], ["Nb", 0.4247, 0.7185, 0.8946], ["O", 0.8531, 0.1277, 0.1565], ["Nb", 0.3973, 0.9494, 0.3461], ["Hf", 0.2712, 0.744, 0.1305], ["O", 0.9849, 0.8748, 0.4668], ["O", 0.8598, 0.7418, 0.8789], ["O", 0.4882, 0.5695, 0.8661], ["O", 0.2837, 0.2429, 0.5059], ["O", 0.1202, 0.0648, 0.6025], ["O", 0.2768, 0.6891, 0.4517], ["O", 0.0993, 0.9248, 0.8201], ["Nb", 0.8679, 0.2888, 0.1111], ["O", 0.8264, 0.2236, 0.9632], ["O", 0.7841, 0.7345, 0.3512], ["Nb", 0.7936, 0.0652, 0.9942], ["O", 0.4701, 0.9935, 0.1853], ["O", 0.6424, 0.5827, 0.0507], ["O", 0.6336, 0.9427, 0.6495], ["O", 0.3116, 0.7953, 0.7996], ["Nb", 0.8228, 0.1084, 0.331], ["O", 0.7449, 0.5663, 0.8625], ["O", 0.8893, 0.9555, 0.6661], ["O", 0.1177, 0.6509, 0.1], ["O", 0.3131, 0.1569, 0.7576], ["Nb", 0.2117, 0.1916, 0.6379], ["O", 0.6086, 0.3807, 0.7585], ["O", 0.409, 0.8228, 0.03], ["O", 0.5977, 0.3676, 0.0111], ["Hf", 0.3974, 0.298, 0.3845], ["O", 0.6795, 0.188, 0.6623], ["O", 0.2504, 0.941, 0.4083], ["Hf", 0.9204, 0.592, 0.8082], ["O", 0.7397, 0.8966, 0.0361], ["O", 0.9725, 0.497, 0.2465], ["Nb", 0.1035, 0.9836, 0.9686], ["O", 0.5508, 0.58, 0.2817], ["O", 0.0004, 0.3862, 0.4727], ["O", 0.8587, 0.283, 0.2972], ["O", 0.1058, 0.2992, 0.6732], ["O", 0.502, 0.746, 0.7104], ["O", 0.3085, 0.6028, 0.2284], ["Nb", 0.0593, 0.5092, 0.0917], ["O", 0.0371, 0.6711, 0.444], ["O", 0.9644, 0.5234, 0.9658], ["O", 0.3854, 0.4691, 0.4206], ["O", 0.7126, 0.7369, 0.554], ["O", 0.7597, 0.04, 0.8399], ["Nb", 0.9442, 0.3277, 0.6184], ["Nb", 0.764, 0.8239, 0.2148], ["Nb", 0.898, 0.7184, 0.5021], ["O", 0.5412, 0.3256, 0.2501], ["O", 0.0868, 0.6544, 0.8027], ["O", 0.4624, 0.0411, 0.9331], ["Hf", 0.5529, 0.9243, 0.0474], ["O", 0.3126, 0.648, 0.9801], ["O", 0.1998, 0.442, 0.051], ["Nb", 0.1594, 0.788, 0.7571], ["O", 0.3794, 0.8092, 0.2696], ["Nb", 0.6139, 0.4627, 0.1717], ["O", 0.8221, 0.7108, 0.1135], ["O", 0.9116, 0.173, 0.6436], ["Nb", 0.5688, 0.8032, 0.5822], ["O", 0.9775, 0.1164, 0.4033], ["O", 0.6429, 0.0867, 0.0682], ["Nb", 0.3937, 0.6141, 0.3605], ["O", 0.7684, 0.4081, 0.1227], ["O", 0.8437, 0.5637, 0.4678], ["O", 0.3595, 0.3196, 0.9202], ["O", 0.4244, 0.1282, 0.3382], ["O", 0.5161, 0.6919, 0.4617], ["O", 0.7947, 0.3409, 0.5277], ["Nb", 0.9725, 0.021, 0.5391], ["O", 0.4891, 0.9113, 0.4699], ["O", 0.4484, 0.4778, 0.1093], ["O", 0.6113, 0.8283, 0.2003], ["Nb", 0.358, 0.1579, 0.9264], ["Nb", 0.1578, 0.7887, 0.421], ["Hf", 0.6655, 0.6043, 0.4227], ["O", 0.2047, 0.1107, 0.9705], ["O", 0.7234, 0.4749, 0.3159], ["O", 0.6296, 0.4982, 0.5527], ["O", 0.1548, 0.7878, 0.2661], ["O", 0.3022, 0.3263, 0.2413], ["O", 0.1578, 0.8121, 0.6044]]}, "run_times": ["r²SCAN and HSE06 on the channel's crystal in our DFT code (4 atoms): 11 s on 16 vCPUs (Intel Xeon).", "melt and quench of the insulator on the channel with PET-MAD, 10 runs (279 atoms): 1,127 to 3,699 s each on 16 vCPUs (AMD EPYC).", "r²SCAN relaxation of the stack in our DFT code, 10 runs (369 atoms): 445 to 781 s each on 16 vCPUs (AMD EPYC, Intel Xeon).", "melt, quench and vibrations of the glass with PET-MAD, on its energy's gradient, 6 runs (102 atoms): 3,603 to 4,443 s each on 4 vCPUs (AMD EPYC).", "r²SCAN relaxation of the glass in our DFT code, 6 runs (102 atoms): 138 to 469 s each on 16 vCPUs (AMD EPYC, Intel Xeon).", "levels of the glass in our DFT code, once with HSE06 and twice with dielectric-dependent PBE0, 6 runs (102 atoms): 282 to 791 s each on 16 vCPUs (AMD EPYC, Intel Xeon)."]}